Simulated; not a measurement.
{"formula": "Y3InO6", "space_group": "R-3", "property": "point defect", "of": {"defect": "Gd on Y's site"}, "method": {"name": "HSE06 supercell at one k-point, with the atoms held where r²SCAN left them after a search in PBEsol, and corrected for its size, with the 4f electrons of Gd held in the core, as many as Gd³⁺ has", "program": "VASP 6.6.1, with our DFT code for the band gap and the permittivities, and pydefect 0.10.1 for the correction", "known_error": "This sort of defect wasn't checked systematically, but donors' levels deeper than 0.1 eV were 0.3 eV from measured ones on average, and anion vacancies' 0.5 eV; any level at which the 4f shell of Gd gains or loses an electron is missing, and so is any charge that needs one."}, "notes": ["Charges from +2 to −2 were calculated, in a supercell of 60 atoms whose images lie 9.5 Å apart. There, at one mean-value k-point, away from Γ, VASP relaxed 17 defect structures with PBEsol, and then, with r²SCAN, the best at each charge that the defect held. A relaxation stops, often at its first step in the second functional, once it is predicted to gain under 4 meV more in the first or 8 meV in the second, and that gain is counted. One that runs out of steps may have up to 50 meV left. The size correction (after Kumagai and Oba) uses a static permittivity of 10.5 to 12.1 by axis.", "An electron that might trap itself beside it wasn't sought.", "The remaining notes are on the crystal's structure and ground state.", "The gap in r²SCAN is typically 20 to 30% too narrow, by our tests."], "caution": "Some of these results are doubtful; see the notes after them.", "values": {"stable_charges": null, "transition_levels": null}, "structure": {"cell": {"a": 9.52, "c": 11.063}, "sites": [["Y", "18f", 0.0407, 0.2665, 0.2065], ["In", "3a", 0, 0, 0], ["In", "3b", 0, 0, 0.5], ["O", "18f", 0.0267, 0.2136, 0.4028], ["O", "18f", 0.028, 0.1872, 0.8752]], "relaxed_in": "r²SCAN", "starting_structure": "a calculated one from the Alexandria database"}, "ground_state": {"method": "r²SCAN", "program": "our DFT code", "energy_above_hull_meV_per_atom": 9, "magnetic_order": "none"}, "notes_on_the_results": {"notes": ["VASP then ran HSE06 on four of the defect's structures and on the perfect cell, with the atoms held. Those are the states that were stable in r²SCAN or might become so, and the hybrid hasn't tested any other charge. The valence-band top is the perfect cell's highest level, moved by r²SCAN's step from its k-point to the true top, and the gap of 5.2 eV is HSE06's by our DFT code.", "Its levels in HSE06 aren't settled, since the study in r²SCAN, with self-interaction taken out, traps a hole on it, and the hybrid binds it less than that study does, and by under 0.6 eV if at all, on a structure from that study.", "Counting from the valence-band top, the study from r²SCAN's energies, in the same gap, has (+1/0) at 0.45 eV; (0/−2) unsettled at 5.09 eV. That study's energy at a charge of +1 isn't plain r²SCAN's, whose self-interaction tends to spread a carrier. The trapped hole's energy is taken from its orbital, as calculated in the same structure without that carrier. Not all of that study's levels are settled.", "These further numbers aren't settled. By HSE06's own states, at +2, +1, 0 and −2, the metastable (+1/0) lies 0.16 eV above the valence-band top, (+2/0) lies 0.27 eV above the valence-band top and (0/−2) lies 0.08 eV below the conduction-band bottom. The energy of so spread a hole depends on the cell. At its one k-point, the perfect crystal's highest filled level lies 0.04 eV below the valence-band top, and the hole gains up to 0.15 eV by exchange with itself.", "The remaining notes are on the crystal's structure and ground state.", "Learned potentials relaxed some other structures of this formula and put them higher, and DFT didn't calculate them, so one may still be lower."]}, "run_times": {"this_property": ["Our DFT code, r²SCAN single point (20 atoms, 32 k-points): 5 s on 4 vCPUs (AMD EPYC 9R45).", "Our DFT code, HSE06 single point with band energies (20 atoms, 3×3×3 k-mesh, bands at 2 k-points): 82 s on 16 vCPUs (AMD EPYC).", "Our DFT code, r²SCAN single point with band energies (20 atoms, 81 k-points, bands at 4 k-points): 15 s on 4 vCPUs (Intel Xeon Platinum 8259CL).", "Our DFT code, r²SCAN DFPT Γ-point phonons, permittivity and Born charges with their ground state (20 atoms, 32 k-points, further k-points of its own for the field's response): 24 s on 16 vCPUs (AMD EPYC).", "pydefect, finite-size charge corrections, 27 runs: 2 to 5 s each on 4 vCPUs (AMD EPYC), summing to 67 s.", "Its runs, timed or not, include those on the perfect crystal, and the semilocal search for the defect's structures."]}}